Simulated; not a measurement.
{"material": "Ge/Si₀.₅₃₁₂₅Ge₀.₄₆₈₇₅ on Si(001)", "family": "junctions of silicon, germanium and tin", "design": {"substrate": "Si", "face": "001", "first": "Ge", "second": "Si0.53125Ge0.46875"}, "junction": "Ge/Si₀.₅₃₁₂₅Ge₀.₄₆₈₇₅ on Si(001)", "substrate": "Si", "face": "001", "method": "VASP. Each layer is strained to the substrate's lattice and relaxed in r²SCAN+rVV10. Its band edges are HSE06's, plus the shift that spin–orbit coupling gives the valence edge in r²SCAN. A superlattice of the two, relaxed in r²SCAN, lines them up. An alloy's conduction edge is the centre of its lowest unfolded valley. Its valence edge comes from the centre of its cell's three top levels, split again by the standard three-band formula, with its parents' calculated splitting under this strain and the cell's own strength of spin–orbit coupling.", "check_against_measurements": {"summary": "Against 19 measured junctions on (001), the barrier for holes missed by 0.10 eV on average, which passed narrowly. Most were measured by only one laboratory each, 17 have pure silicon as one side, and only three differ in tin, by up to 10%. The four barriers for electrons all join silicon to alloys with at most 35% germanium, so those in germanium-rich or tin alloys are unchecked, as are junctions of germanium with its tin alloys, the (110) face and the gaps.", "properties": {"barrier for holes": {"bar": "met", "least_change_taken_as_resolved": "0.2 eV"}, "barrier for electrons": {"bar": "missed, with only four measured junctions against the six needed, though those were 0.05 eV off on average", "least_change_taken_as_resolved": "0.2 eV"}}}, "limits": "The atoms are at rest and the interfaces abrupt. Each layer is taken as coherent and uniform, whether or not it could be grown so. This method's gaps are mostly too small, by up to about 0.3 eV in cubic III–V compounds, 0.5 in cubic II–VI ones and 0.9 in ZnO, so it can close a narrow gap that is really open. Against the centre of the top levels in cells of 256 atoms, in r²SCAN without spin–orbit coupling, an alloy's valence edge was mostly within 0.04 eV, but up to 0.12 too low in alloys of very unlike anions, whose highest, partly localised level lay up to 0.18 above it. The small cell also mixes the valleys, so the conduction edge can lie 0.3 eV above the cell's lowest level, and is then uncertain by about 0.1.", "definition": "A barrier is the step in energy that a carrier meets in passing from the first layer into the second, as the mean of the superlattice's two interfaces. For electrons it is the second layer's conduction edge less the first's, and for holes the first layer's valence edge less the second's.", "barriers_eV": {"HSE06": {"electrons": -0.229, "holes": 0.532}, "HSE06 with spin–orbit coupling": {"electrons": -0.229, "holes": 0.573}}, "alignment_as_calculated": "of type II, with electrons in the second layer and holes in the first, whose edges lie 0.23 eV apart", "first_layer": {"material": "Ge", "cell": "four atoms", "unstrained_a_by_Vegards_law_A": 5.65, "mean_strain_in_plane_percent": -3.86, "strain_along_growth_axis_percent": 2.84, "mean_tensile_stress_in_plane_GPa": -6.5, "mean_bond_lengths_A": {"Ge–Ge": 2.408}, "band_gap_eV": {"HSE06": 0.553, "HSE06 with spin–orbit coupling": 0.455}, "HSE06_valleys_above_conduction_edge_eV": {"Δ": [-0.0, -0.0, 0.68], "L": [0.13, 0.13, 0.13, 0.13], "X": [0.23, 0.23, 0.83], "Γ": [0.62]}, "r2SCAN_splitting_of_top_two_valence_bands_eV": 0.162, "structure_before_relaxing": {"cell_A": [[3.841, 0.0, 0.0], [0.0, 3.841, 0.0], [0.0, 0.0, 5.863]], "symbols": ["Ge", "Ge", "Ge", "Ge"], "positions_A": [[0.0, 0.0, 0.733], [1.92, 0.0, 2.199], [1.92, 1.92, 3.664], [0.0, 1.92, 5.13]]}, "structure_after_relaxing": {"cell_A": [[3.841, 0.0, 0.0], [0.0, 3.841, 0.0], [0.0, 0.0, 5.81]], "symbols": ["Ge", "Ge", "Ge", "Ge"], "positions_A": [[0.0, -0.0, 0.726], [1.92, 0.0, 2.179], [1.92, 1.92, 3.632], [-0.0, 1.92, 5.084]]}}, "second_layer": {"material": "Si0.53125Ge0.46875", "cell": "one special quasirandom structure of 32 atoms", "unstrained_a_by_Vegards_law_A": 5.534, "mean_strain_in_plane_percent": -1.84, "strain_along_growth_axis_percent": 1.13, "mean_tensile_stress_in_plane_GPa": -3.0, "mean_bond_lengths_A": {"Ge–Ge": 2.418, "Si–Ge": 2.378, "Si–Si": 2.341}, "band_gap_eV": {"HSE06": 0.856, "HSE06 with spin–orbit coupling": 0.799}, "HSE06_valleys_above_conduction_edge_eV": {"Δ": [0.0, 0.0, 0.25], "X": [0.15, 0.15, 0.34], "L": [0.63, 0.66, 0.66, 0.65], "Γ": [1.91]}, "splitting_of_top_two_valence_bands_from_its_parents_under_this_strain_eV": 0.087, "small_cells_own_highest_level_above_the_valence_edge_eV": 0.004, "structure_before_relaxing": {"cell_A": [[7.682, 0.0, 0.0], [0.0, 7.682, 0.0], [0.0, 0.0, 11.263]], "symbols": ["Ge", "Si", "Si", "Ge", "Ge", "Si", "Ge", "Si", "Ge", "Si", "Si", "Si", "Si", "Si", "Ge", "Ge", "Si", "Ge", "Si", "Si", "Si", "Ge", "Ge", "Ge", "Si", "Ge", "Si", "Ge", "Si", "Ge", "Ge", "Si"], "positions_A": [[0.0, 0.0, 0.704], [1.92, 0.0, 2.112], [1.92, 1.92, 3.52], [0.0, 1.92, 4.928], [0.0, 0.0, 6.336], [1.92, 0.0, 7.743], [1.92, 1.92, 9.151], [0.0, 1.92, 10.559], [0.0, 3.841, 0.704], [1.92, 3.841, 2.112], [1.92, 5.762, 3.52], [0.0, 5.762, 4.928], [0.0, 3.841, 6.336], [1.92, 3.841, 7.743], [1.92, 5.762, 9.151], [0.0, 5.762, 10.559], [3.841, 0.0, 0.704], [5.762, 0.0, 2.112], [5.762, 1.92, 3.52], [3.841, 1.92, 4.928], [3.841, 0.0, 6.336], [5.762, 0.0, 7.743], [5.762, 1.92, 9.151], [3.841, 1.92, 10.559], [3.841, 3.841, 0.704], [5.762, 3.841, 2.112], [5.762, 5.762, 3.52], [3.841, 5.762, 4.928], [3.841, 3.841, 6.336], [5.762, 3.841, 7.743], [5.762, 5.762, 9.151], [3.841, 5.762, 10.559]]}, "structure_after_relaxing": {"cell_A": [[7.682, 0.0, 0.0], [0.0, 7.682, 0.0], [0.0, 0.0, 11.193]], "symbols": ["Ge", "Si", "Si", "Ge", "Ge", "Si", "Ge", "Si", "Ge", "Si", "Si", "Si", "Si", "Si", "Ge", "Ge", "Si", "Ge", "Si", "Si", "Si", "Ge", "Ge", "Ge", "Si", "Ge", "Si", "Ge", "Si", "Ge", "Ge", "Si"], "positions_A": [[0.03, 0.03, 0.72], [1.945, -0.001, 2.129], [1.959, 1.923, 3.477], [0.014, 1.946, 4.864], [0.03, -0.029, 6.275], [1.949, 0.001, 7.67], [1.904, 1.925, 9.06], [0.017, 1.921, 10.491], [0.03, 3.811, 0.72], [1.949, 3.841, 2.124], [1.906, 5.757, 3.478], [0.016, 5.737, 4.865], [0.03, 3.868, 6.274], [1.926, 3.841, 7.649], [1.963, 5.758, 9.059], [0.015, 5.761, 10.49], [3.811, -0.028, 0.722], [5.735, -0.001, 2.13], [5.723, 1.924, 3.528], [3.826, 1.921, 4.897], [3.812, 0.028, 6.275], [5.731, 0.001, 7.671], [5.779, 1.926, 9.118], [3.824, 1.924, 10.543], [3.811, 3.869, 0.721], [5.731, 3.841, 2.124], [5.779, 5.757, 3.529], [3.828, 5.761, 4.898], [3.813, 3.814, 6.275], [5.758, 3.841, 7.647], [5.717, 5.757, 9.118], [3.822, 5.758, 10.54]]}}, "superlattice_before_relaxing": {"cell_A": [[7.682, 0.0, 0.0], [0.0, 7.682, 0.0], [0.0, 0.0, 34.221]], "symbols": ["Ge", "Ge", "Ge", "Ge", "Ge", "Ge", "Ge", "Ge", "Ge", "Ge", "Ge", "Ge", "Ge", "Ge", "Ge", "Ge", "Ge", "Ge", "Ge", "Ge", "Ge", "Ge", "Ge", "Ge", "Ge", "Ge", "Ge", "Ge", "Ge", "Ge", "Ge", "Ge", "Ge", "Ge", "Ge", "Ge", "Ge", "Ge", "Ge", "Ge", "Ge", "Ge", "Ge", "Ge", "Ge", "Ge", "Ge", "Ge", "Ge", "Si", "Si", "Ge", "Ge", "Si", "Ge", "Si", "Ge", "Si", "Si", "Si", "Si", "Si", "Ge", "Ge", "Si", "Ge", "Si", "Si", "Si", "Ge", "Ge", "Ge", "Si", "Ge", "Si", "Ge", "Si", "Ge", "Ge", "Si", "Ge", "Si", "Si", "Ge", "Ge", "Si", "Si", "Si", "Si", "Ge", "Si", "Si", "Si", "Ge", "Si", "Ge"], "positions_A": [[0.0, 0.0, 0.726], [1.92, 0.0, 2.179], [1.92, 1.92, 3.632], [0.0, 1.92, 5.084], [0.0, 0.0, 6.537], [1.92, 0.0, 7.989], [1.92, 1.92, 9.442], [0.0, 1.92, 10.895], [0.0, 0.0, 12.347], [1.92, 0.0, 13.8], [1.92, 1.92, 15.252], [0.0, 1.92, 16.705], [0.0, 3.841, 0.726], [1.92, 3.841, 2.179], [1.92, 5.762, 3.632], [0.0, 5.762, 5.084], [0.0, 3.841, 6.537], [1.92, 3.841, 7.989], [1.92, 5.762, 9.442], [0.0, 5.762, 10.895], [0.0, 3.841, 12.347], [1.92, 3.841, 13.8], [1.92, 5.762, 15.252], [0.0, 5.762, 16.705], [3.841, 0.0, 0.726], [5.762, 0.0, 2.179], [5.762, 1.92, 3.632], [3.841, 1.92, 5.084], [3.841, 0.0, 6.537], [5.762, 0.0, 7.989], [5.762, 1.92, 9.442], [3.841, 1.92, 10.895], [3.841, 0.0, 12.347], [5.762, 0.0, 13.8], [5.762, 1.92, 15.252], [3.841, 1.92, 16.705], [3.841, 3.841, 0.726], [5.762, 3.841, 2.179], [5.762, 5.762, 3.632], [3.841, 5.762, 5.084], [3.841, 3.841, 6.537], [5.762, 3.841, 7.989], [5.762, 5.762, 9.442], [3.841, 5.762, 10.895], [3.841, 3.841, 12.347], [5.762, 3.841, 13.8], [5.762, 5.762, 15.252], [3.841, 5.762, 16.705], [0.03, 0.03, 18.152], [1.945, 7.681, 19.56], [1.959, 1.923, 20.908], [0.014, 1.946, 22.295], [0.03, 7.653, 23.707], [1.949, 0.001, 25.102], [1.904, 1.925, 26.491], [0.017, 1.921, 27.922], [0.03, 3.811, 18.152], [1.949, 3.841, 19.555], [1.906, 5.757, 20.909], [0.016, 5.737, 22.297], [0.03, 3.868, 23.705], [1.926, 3.841, 25.08], [1.963, 5.758, 26.49], [0.015, 5.761, 27.922], [3.811, 7.654, 18.153], [5.735, 7.681, 19.562], [5.723, 1.924, 20.959], [3.826, 1.921, 22.328], [3.812, 0.028, 23.706], [5.731, 0.001, 25.102], [5.779, 1.926, 26.55], [3.824, 1.924, 27.974], [3.811, 3.869, 18.153], [5.731, 3.841, 19.556], [5.779, 5.757, 20.96], [3.828, 5.761, 22.33], [3.813, 3.814, 23.706], [5.758, 3.841, 25.078], [5.717, 5.757, 26.549], [3.822, 5.758, 27.972], [0.03, 0.03, 29.344], [1.945, 7.681, 30.753], [1.959, 1.923, 32.101], [0.014, 1.946, 33.488], [0.03, 3.811, 29.344], [1.949, 3.841, 30.748], [1.906, 5.757, 32.102], [0.016, 5.737, 33.489], [3.811, 7.654, 29.346], [5.735, 7.681, 30.754], [5.723, 1.924, 32.152], [3.826, 1.921, 33.521], [3.811, 3.869, 29.345], [5.731, 3.841, 30.748], [5.779, 5.757, 32.153], [3.828, 5.761, 33.523]]}, "superlattice_after_relaxing": {"cell_A": [[7.682, 0.0, 0.0], [0.0, 7.682, 0.0], [0.0, 0.0, 34.221]], "symbols": ["Ge", "Ge", "Ge", "Ge", "Ge", "Ge", "Ge", "Ge", "Ge", "Ge", "Ge", "Ge", "Ge", "Ge", "Ge", "Ge", "Ge", "Ge", "Ge", "Ge", "Ge", "Ge", "Ge", "Ge", "Ge", "Ge", "Ge", "Ge", "Ge", "Ge", "Ge", "Ge", "Ge", "Ge", "Ge", "Ge", "Ge", "Ge", "Ge", "Ge", "Ge", "Ge", "Ge", "Ge", "Ge", "Ge", "Ge", "Ge", "Ge", "Si", "Si", "Ge", "Ge", "Si", "Ge", "Si", "Ge", "Si", "Si", "Si", "Si", "Si", "Ge", "Ge", "Si", "Ge", "Si", "Si", "Si", "Ge", "Ge", "Ge", "Si", "Ge", "Si", "Ge", "Si", "Ge", "Ge", "Si", "Ge", "Si", "Si", "Ge", "Ge", "Si", "Si", "Si", "Si", "Ge", "Si", "Si", "Si", "Ge", "Si", "Ge"], "positions_A": [[0.006, -0.022, 0.703], [1.917, 0.001, 2.171], [1.916, 1.92, 3.625], [-0.0, 1.921, 5.081], [-0.001, -0.001, 6.534], [1.92, 0.0, 7.989], [1.919, 1.921, 9.446], [-0.002, 1.921, 10.903], [-0.002, -0.0, 12.36], [1.924, -0.0, 13.808], [1.933, 1.919, 15.261], [0.005, 1.92, 16.698], [0.006, 3.865, 0.706], [1.919, 3.841, 2.173], [1.922, 5.763, 3.625], [-0.0, 5.762, 5.077], [-0.001, 3.842, 6.534], [1.92, 3.841, 7.989], [1.919, 5.761, 9.446], [-0.002, 5.761, 10.903], [-0.002, 3.841, 12.361], [1.925, 3.841, 13.809], [1.925, 5.762, 15.262], [0.006, 5.762, 16.712], [3.836, 0.024, 0.717], [5.766, 0.001, 2.162], [5.766, 1.92, 3.62], [3.842, 1.921, 5.076], [3.842, 0.001, 6.533], [5.762, 0.0, 7.99], [5.762, 1.921, 9.444], [3.842, 1.921, 10.898], [3.841, 0.0, 12.352], [5.756, -0.0, 13.816], [5.746, 1.919, 15.275], [3.833, 1.918, 16.751], [3.836, 3.818, 0.716], [5.764, 3.841, 2.163], [5.761, 5.763, 3.62], [3.842, 5.761, 5.079], [3.842, 3.84, 6.534], [5.762, 3.841, 7.99], [5.762, 5.761, 9.444], [3.842, 5.761, 10.898], [3.841, 3.841, 12.353], [5.756, 3.841, 13.817], [5.755, 5.762, 15.276], [3.833, 5.764, 16.74], [0.024, 0.006, 18.158], [1.949, 7.68, 19.552], [1.959, 1.924, 20.9], [0.015, 1.947, 22.291], [0.031, 7.651, 23.7], [1.949, 0.001, 25.097], [1.904, 1.925, 26.488], [0.019, 1.921, 27.922], [0.023, 3.835, 18.157], [1.955, 3.841, 19.543], [1.91, 5.756, 20.901], [0.017, 5.735, 22.289], [0.031, 3.869, 23.699], [1.925, 3.841, 25.076], [1.964, 5.758, 26.487], [0.017, 5.761, 27.921], [3.819, 7.675, 18.153], [5.732, 7.68, 19.566], [5.724, 1.924, 20.959], [3.825, 1.922, 22.322], [3.81, 0.029, 23.701], [5.731, 0.001, 25.098], [5.779, 1.926, 26.548], [3.823, 1.925, 27.975], [3.818, 3.847, 18.142], [5.725, 3.841, 19.557], [5.775, 5.756, 20.96], [3.826, 5.761, 22.328], [3.812, 3.813, 23.701], [5.758, 3.841, 25.074], [5.717, 5.756, 26.548], [3.82, 5.756, 27.973], [0.033, 0.03, 29.344], [1.947, 7.681, 30.757], [1.962, 1.919, 32.111], [0.008, 1.921, 33.484], [0.033, 3.811, 29.347], [1.947, 3.841, 30.759], [1.899, 5.762, 32.111], [0.009, 5.762, 33.498], [3.811, 7.654, 29.346], [5.735, 7.681, 30.75], [5.723, 1.92, 32.148], [3.834, 1.92, 33.517], [3.809, 3.869, 29.352], [5.734, 3.841, 30.75], [5.787, 5.761, 32.148], [3.836, 5.762, 33.503]]}, "run_times": ["r²SCAN+rVV10 relaxation of a strained layer in VASP, 2 runs (4 to 32 atoms): 154 to 1,197 s each on 16 vCPUs (AMD EPYC, Intel Xeon).", "r²SCAN and HSE06 levels of a strained layer in VASP, 2 runs (4 to 32 atoms): 197 to 1,871 s each on 16 vCPUs (AMD EPYC).", "r²SCAN levels of a strained layer, without and with spin–orbit coupling, in VASP, 2 runs (4 to 32 atoms): 65 to 416 s each on 16 vCPUs (AMD EPYC, Intel Xeon).", "r²SCAN relaxation of the superlattice in VASP (96 atoms): 680 s on 60 vCPUs (AMD EPYC)."]}